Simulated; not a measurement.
{"series": "Single impacts of Xe at 25 eV on Si(100), along the normal, aimed at point 1 of an evenly scattered sequence", "what_changes": "the surface's ending or coverage, and with it the atoms at the aim", "about": "These values are gathered from the members' own records, and the series may have further members that aren't given here. A pair of members is compared in the methods that have both. The methods disagree on it if two put it in opposite orders, each by more than any stated margin, and it's otherwise too close to tell if one is within that margin. Signs are counted likewise. A percentage is null where the mean size is within the margin. Agreement between methods doesn't show that they're right.", "quantities": [{"quantity": "the share of its energy that the projectile takes away, in %", "methods_and_checks": ["Each value is from one trajectory of a neutral atom into a slab at rest, by Born–Oppenheimer dynamics in VASP in the functional that is named. It hasn't been checked against measurements. The periodic cells are small, which can change what leaves and the damage. Such cells were tested against much larger ones with Ar, on a learned potential. Where either cell lost an atom off its top, both lost as many in about 70%. The counts of broken bonds differed by 28% of their mean. Bonds are judged by distance."], "members": [{"member": "Si(100)-(2×1), with one Br on each dimer atom", "note": "In r²SCAN: The Xe is reflected, and keeps 2.49 eV (10.0% of its energy). Nothing else leaves within 559 fs. Once relaxed, atoms of the slab that have moved by over 1 Å: 1 Br (it began 2.1 Å above the host's top). The furthest move is 4.01 Å. Bonds between its remaining atoms that are broken: 1 Si–Si and 1 Si–Br. New ones: 2 Si–Br (2.31 to 2.36 Å).", "r²SCAN": 10.0}, {"member": "Si(100)-(2×1), with one Cl on each dimer atom", "note": "In r²SCAN: The Xe hasn't left by the end, when it's 2.9 Å beneath the host's top, with 0.1 eV of kinetic energy. Once relaxed it lies 0.7 Å beneath the host's top, 2.70 Å from the nearest Si. Nothing leaves within 607 fs. Once relaxed, atoms of the slab that have moved by over 1 Å: 1 Si (it began 2.5 Å beneath the host's top). The furthest move is 2.07 Å. Bonds between its remaining atoms that are broken: 2 Si–Si. New ones: 1 Si–Si (2.77 Å). Its own record lists a doubt."}, {"member": "Si(100)-(2×1), with one F on each dimer atom", "note": "In r²SCAN: The Xe is still trapped at the end, and once relaxed lies 2.4 Å beneath the host's top, 2.67 Å from the nearest Si. Nothing leaves within 702 fs. Once relaxed, atoms of the slab that have moved by over 1 Å: 4 Si (the deepest began 3.8 Å beneath the host's top), of which 1 took a like atom's place. The furthest move is 2.09 Å. Bonds between its remaining atoms that are broken: 5 Si–Si. New ones: 8 Si–Si (2.34 to 2.59 Å). Its own record lists a doubt.", "r²SCAN": 0.0}, {"member": "Si(100)-(2×1), with one H on each dimer atom", "note": "In r²SCAN: The Xe is still trapped at the end, and once relaxed lies 2.7 Å beneath the host's top, 2.65 Å from the nearest Si. Nothing leaves within 574 fs. Once relaxed, atoms of the slab that have moved by over 1 Å: 3 Si (the deepest began 2.4 Å beneath the host's top). The furthest move is 4.57 Å. Bonds between its remaining atoms that are broken: 5 Si–Si. New ones: 6 Si–Si (2.31 to 2.52 Å). Its own record lists a doubt.", "r²SCAN": 0.0}, {"member": "bare Si(100), with buckled dimers (p(2×2))", "note": "In r²SCAN: The Xe is reflected, and keeps 2.09 eV (8.4% of its energy). Nothing else leaves within 802 fs. Once relaxed, atoms of the slab that have moved by over 1 Å: 4 Si (the deepest began 5.6 Å beneath the host's top). The furthest move is 2.01 Å. Bonds between its remaining atoms that are broken: 4 Si–Si. New ones: 5 Si–Si (2.31 to 2.53 Å). Its own record lists a doubt.", "r²SCAN": 8.4}, {"member": "bare Si(100), with buckled dimers (p(2×2)), after adding 10.2 Cl per nm²", "note": "In r²SCAN: The Xe is reflected, and keeps 3.78 eV (15.1% of its energy). Nothing else leaves within 661 fs. Once relaxed, atoms of the slab that have moved by over 1 Å: 1 Si and 6 Cl (the deepest began 3.0 Å beneath the host's top), of which 2 took a like atom's place (1 with no change of bonds, as when a group turns). The furthest move is 3.09 Å. Bonds between its remaining atoms that are broken: 3 Si–Cl and 2 Si–Si. New ones: 3 Si–Cl and 2 Si–Si (2.06 to 2.36 Å). Its own record lists a doubt.", "r²SCAN": 15.1}, {"member": "bare Si(100), with buckled dimers (p(2×2)), after adding 13.5 F per nm²", "note": "In r²SCAN: The Xe is reflected, and keeps 2.10 eV (8.4% of its energy). Nothing else leaves within 716 fs. Once relaxed, atoms of the slab that have moved by over 1 Å: 3 Si and 5 F (the deepest began 2.3 Å beneath the host's top). The furthest move is 5.14 Å. Bonds between its remaining atoms that are broken: 2 Si–Si and 1 Si–F. New ones: 2 Si–F and 1 Si–Si (1.62 to 2.36 Å). Its own record lists a doubt.", "r²SCAN": 8.4}]}, {"quantity": "the projectile's greatest depth beneath the top layer of Si atoms, in Å", "methods_and_checks": ["Each value is from one trajectory of a neutral atom into a slab at rest, by Born–Oppenheimer dynamics in VASP in the functional that is named. It hasn't been checked against measurements. That layer's height is the one above which the slab at rest has about one such atom per 30 Å²."], "members": [{"member": "Si(100)-(2×1), with one Br on each dimer atom", "note": "Its highest Si, which is bonded to 3 Si and 1 Br, lies 0.0 Å above that layer, and its highest atom of any kind 2.1 Å.", "r²SCAN": -1.02}, {"member": "Si(100)-(2×1), with one Cl on each dimer atom", "note": "Its highest Si, which is bonded to 3 Si and 1 Cl, lies 0.0 Å above that layer, and its highest atom of any kind 1.9 Å. Its own record lists a doubt.", "r²SCAN": 3.52}, {"member": "Si(100)-(2×1), with one F on each dimer atom", "note": "Its highest Si, which is bonded to 3 Si and 1 F, lies 0.0 Å above that layer, and its highest atom of any kind 1.5 Å. Its own record lists a doubt.", "r²SCAN": 3.51}, {"member": "Si(100)-(2×1), with one H on each dimer atom", "note": "Its highest Si, which is bonded to 3 Si and 1 H, lies 0.0 Å above that layer, and its highest atom of any kind 1.4 Å. Its own record lists a doubt.", "r²SCAN": 3.92}, {"member": "bare Si(100), with buckled dimers (p(2×2))", "note": "Its highest Si, which is bonded to 3 Si, lies 0.0 Å above that layer, and its highest atom of any kind 0.0 Å. Its own record lists a doubt.", "r²SCAN": 2.74}, {"member": "bare Si(100), with buckled dimers (p(2×2)), after adding 10.2 Cl per nm²", "note": "Its highest Si, which is bonded to 1 Si and 3 Cl, lies 2.8 Å above that layer, and its highest atom of any kind 3.8 Å. Its own record lists a doubt.", "r²SCAN": 0.52}, {"member": "bare Si(100), with buckled dimers (p(2×2)), after adding 13.5 F per nm²", "note": "Its highest Si, which is bonded to 2 Si and 2 F, lies 0.2 Å above that layer, and its highest atom of any kind 1.2 Å. Its own record lists a doubt.", "r²SCAN": 1.69}]}, {"quantity": "the greatest kinetic energy of any of the slab's atoms, in eV", "methods_and_checks": ["Each value is from one trajectory of a neutral atom into a slab at rest, by Born–Oppenheimer dynamics in VASP in the functional that is named. It hasn't been checked against measurements."], "members": [{"member": "Si(100)-(2×1), with one Br on each dimer atom", "r²SCAN": 13.88}, {"member": "Si(100)-(2×1), with one Cl on each dimer atom", "note": "Its own record lists a doubt.", "r²SCAN": 4.1}, {"member": "Si(100)-(2×1), with one F on each dimer atom", "note": "Its own record lists a doubt.", "r²SCAN": 1.48}, {"member": "Si(100)-(2×1), with one H on each dimer atom", "note": "Its own record lists a doubt.", "r²SCAN": 5.6}, {"member": "bare Si(100), with buckled dimers (p(2×2))", "note": "Its own record lists a doubt.", "r²SCAN": 2.71}, {"member": "bare Si(100), with buckled dimers (p(2×2)), after adding 10.2 Cl per nm²", "note": "Its own record lists a doubt.", "r²SCAN": 4.5}, {"member": "bare Si(100), with buckled dimers (p(2×2)), after adding 13.5 F per nm²", "note": "Its own record lists a doubt.", "r²SCAN": 6.93}]}, {"quantity": "the potential energy at the step with the greatest force on the projectile, in eV", "methods_and_checks": ["Single points in VASP on structures from one r²SCAN trajectory for each member, counted from the slab at rest and the projectile far away. All the methods share those structures, and what an impact leaves is partly chance, so their agreement doesn't make a jump between members a trend. No such energy has been checked against a measurement."], "members": [{"member": "Si(100)-(2×1), with one Br on each dimer atom", "r²SCAN": 9.26, "r²SCAN+rVV10": 9.06, "PBEsol": 8.44, "RPBE": 9.46}, {"member": "Si(100)-(2×1), with one Cl on each dimer atom", "note": "Its own record lists a doubt.", "r²SCAN": 9.38, "r²SCAN+rVV10": 9.01, "PBEsol": 8.13, "RPBE": 10.03}, {"member": "Si(100)-(2×1), with one F on each dimer atom", "note": "Its own record lists a doubt.", "r²SCAN": 10.46, "r²SCAN+rVV10": 10.11, "PBEsol": 9.07, "RPBE": 10.92}, {"member": "Si(100)-(2×1), with one H on each dimer atom", "note": "Its own record lists a doubt.", "r²SCAN": 8.2, "r²SCAN+rVV10": 7.9, "PBEsol": 7.17, "RPBE": 8.63}, {"member": "bare Si(100), with buckled dimers (p(2×2))", "note": "Its own record lists a doubt.", "r²SCAN": 6.42, "r²SCAN+rVV10": 6.14, "PBEsol": 5.47, "RPBE": 6.84}, {"member": "bare Si(100), with buckled dimers (p(2×2)), after adding 10.2 Cl per nm²", "note": "Its own record lists a doubt.", "r²SCAN": 4.46, "r²SCAN+rVV10": 4.24, "PBEsol": 3.94, "RPBE": 4.86}, {"member": "bare Si(100), with buckled dimers (p(2×2)), after adding 13.5 F per nm²", "note": "Its own record lists a doubt.", "r²SCAN": 5.29, "r²SCAN+rVV10": 5.12, "PBEsol": 5.03, "RPBE": 5.77}], "agreement": {"margin": 0.2, "all methods": {"on_each_member's_sign": {"agree": 7, "disagree": 0}, "on_each_pair's_order": {"agree": 20, "disagree": 1}}, "r²SCAN+rVV10 against r²SCAN": {"on_each_member's_sign": {"agree": 7, "disagree": 0}, "on_each_pair's_order": {"agree": 20, "disagree": 0, "too_close_to_tell": 1}, "mean_difference": -0.27, "mean_absolute_difference_as_percent_of_the_mean_size": 3.5, "mean_absolute_difference_in_changes_between_members_as_percent_of_their_mean_size": 3.4}, "PBEsol against r²SCAN": {"on_each_member's_sign": {"agree": 7, "disagree": 0}, "on_each_pair's_order": {"agree": 20, "disagree": 0, "too_close_to_tell": 1}, "mean_difference": -0.889, "mean_absolute_difference_as_percent_of_the_mean_size": 11.6, "mean_absolute_difference_in_changes_between_members_as_percent_of_their_mean_size": 17.4}, "RPBE against r²SCAN": {"on_each_member's_sign": {"agree": 7, "disagree": 0}, "on_each_pair's_order": {"agree": 20, "disagree": 0, "too_close_to_tell": 1}, "mean_difference": 0.434, "mean_absolute_difference_as_percent_of_the_mean_size": 5.7, "mean_absolute_difference_in_changes_between_members_as_percent_of_their_mean_size": 5.3}}}, {"quantity": "the lasting energy of the relaxed slab and of all that left it, in eV", "methods_and_checks": ["Single points in VASP on structures from one r²SCAN trajectory for each member, counted from the slab at rest and the projectile far away. All the methods share those structures, and what an impact leaves is partly chance, so their agreement doesn't make a jump between members a trend. No such energy has been checked against a measurement. The periodic cells are small, which can change what leaves and the damage. Such cells were tested against much larger ones with Ar, on a learned potential. Where either cell lost an atom off its top, both lost as many in about 70%. The counts of broken bonds differed by 28% of their mean. Bonds are judged by distance."], "members": [{"member": "Si(100)-(2×1), with one Br on each dimer atom", "note": "One k-point couples the damage to its periodic images, so each method's value includes +0.21 eV, by which a shifted 2×2 mesh changes r²SCAN's on the same structures.", "r²SCAN": 3.61, "r²SCAN+rVV10": 3.54, "PBEsol": 3.05, "RPBE": 3.65}, {"member": "Si(100)-(2×1), with one Cl on each dimer atom", "note": "One k-point couples the damage to its periodic images, so each method's value includes +0.77 eV, by which a shifted 2×2 mesh changes r²SCAN's on the same structures. Its own record lists a doubt.", "r²SCAN": 8.04, "r²SCAN+rVV10": 7.72, "PBEsol": 6.75, "RPBE": 8.19}, {"member": "Si(100)-(2×1), with one F on each dimer atom", "note": "One k-point couples the damage to its periodic images, so each method's value includes +0.49 eV, by which a shifted 2×2 mesh changes r²SCAN's on the same structures. Its own record lists a doubt.", "r²SCAN": 10.96, "r²SCAN+rVV10": 10.63, "PBEsol": 9.18, "RPBE": 10.35}, {"member": "Si(100)-(2×1), with one H on each dimer atom", "note": "One k-point couples the damage to its periodic images, so each method's value includes +0.62 eV, by which a shifted 2×2 mesh changes r²SCAN's on the same structures. Its own record lists a doubt.", "r²SCAN": 12.43, "r²SCAN+rVV10": 12.12, "PBEsol": 10.65, "RPBE": 11.7}, {"member": "bare Si(100), with buckled dimers (p(2×2))", "note": "One k-point couples the damage to its periodic images, so each method's value includes +0.98 eV, by which a shifted 2×2 mesh changes r²SCAN's on the same structures. Its own record lists a doubt.", "r²SCAN": 5.18, "r²SCAN+rVV10": 5.19, "PBEsol": 4.33, "RPBE": 4.88}, {"member": "bare Si(100), with buckled dimers (p(2×2)), after adding 10.2 Cl per nm²", "note": "One k-point couples the damage to its periodic images, so each method's value includes +0.12 eV, by which a shifted 2×2 mesh changes r²SCAN's on the same structures. Its own record lists a doubt.", "r²SCAN": 3.05, "r²SCAN+rVV10": 3.01, "PBEsol": 2.85, "RPBE": 3.16}, {"member": "bare Si(100), with buckled dimers (p(2×2)), after adding 13.5 F per nm²", "note": "One k-point couples the damage to its periodic images, so each method's value includes +0.18 eV, by which a shifted 2×2 mesh changes r²SCAN's on the same structures. Its own record lists a doubt.", "r²SCAN": 4.13, "r²SCAN+rVV10": 4.2, "PBEsol": 3.72, "RPBE": 3.81}], "agreement": {"margin": 0.3, "all methods": {"on_each_member's_sign": {"agree": 7, "disagree": 0}, "on_each_pair's_order": {"agree": 19, "disagree": 0, "too_close_to_tell": 2}}, "r²SCAN+rVV10 against r²SCAN": {"on_each_member's_sign": {"agree": 7, "disagree": 0}, "on_each_pair's_order": {"agree": 21, "disagree": 0}, "mean_difference": -0.141, "mean_absolute_difference_as_percent_of_the_mean_size": 2.4, "mean_absolute_difference_in_changes_between_members_as_percent_of_their_mean_size": 4.6}, "PBEsol against r²SCAN": {"on_each_member's_sign": {"agree": 7, "disagree": 0}, "on_each_pair's_order": {"agree": 20, "disagree": 0, "too_close_to_tell": 1}, "mean_difference": -0.981, "mean_absolute_difference_as_percent_of_the_mean_size": 14.5, "mean_absolute_difference_in_changes_between_members_as_percent_of_their_mean_size": 17.6}, "RPBE against r²SCAN": {"on_each_member's_sign": {"agree": 7, "disagree": 0}, "on_each_pair's_order": {"agree": 20, "disagree": 0, "too_close_to_tell": 1}, "mean_difference": -0.237, "mean_absolute_difference_as_percent_of_the_mean_size": 4.8, "mean_absolute_difference_in_changes_between_members_as_percent_of_their_mean_size": 9.5}}}]}